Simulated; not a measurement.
{"formula": "Cu2MnSn3S8", "space_group": "R-3m", "property": "Mössbauer parameters", "of": {"nucleus": "119Sn"}, "method": {"name": "r²SCAN", "program": "dft", "known_error": "In our tests its isomer shifts missed 27 measured ones by 0.12 mm/s on average, and its splittings were typically a quarter off, and too large for tin(II)."}, "notes": ["The parameters are for atoms at rest. Velocities are for the γ ray of 23.87 keV. The splitting has the sign of eQVzz, for the excited level's tabulated quadrupole moment Q of −132 mb (Stone, IAEA, INDC(NDS)-0833, 2021).", "The hyperfine field rests on the calculated magnetic order, leaves out its orbital and dipolar parts, and isn't given as a value. At Sb in Pd₂MnSb it was 15% too large (Phys. Rev. C 13, OSTI 7362589).", "The isomer shift is against CaSnO₃ or SnO₂, from the density at the nucleus by a straight line that is fitted to the measured shifts of 27 sites. How well it ranks similar crystals hasn't been tested.", "Spin–orbit coupling is left out, which can move the gradients at and beside Sn. In our tests it moved some heavy elements' by next to nothing, and Bi's in Bi₂Se₃ by over half.", "The gradients are those of the magnetic state, whose order, uneven filling of the orbitals or slight distortion can give a site a gradient or an asymmetry that the structure's symmetry forbids.", "The remaining notes are on the crystal's structure and ground state.", "r²SCAN can give a metal moments that are too large, or that the real one lacks, and can choose the wrong order."], "caution": "The crystal's structure or ground state is in some doubt; see the notes after the results.", "values": {"sites": {"Sn": {"isomer_shift_mm_per_s": 1.32, "quadrupole_splitting_mm_per_s": -0.4, "Vzz_1e21_V_per_m2": 4.85, "asymmetry": 0.04, "Vzz_axis": "towards a neighbouring S", "contact_hyperfine_field_T": null}}}, "structure": {"cell": {"a": 7.406, "c": 17.94}, "sites": [["Cu", "6c", 0, 0, 0.3879], ["Mn", "3a", 0, 0, 0], ["Sn", "9d", 0.5, 0, 0.5], ["S", "6c", 0, 0, 0.251], ["S", "18h", 0.1604, 0.8396, 0.0844]], "relaxed_in": "r²SCAN", "starting_structure": "a calculated one from the Materials Project"}, "ground_state": {"method": "r²SCAN", "program": "dft", "energy_above_hull_meV_per_atom": 0, "magnetic_order": "antiferromagnetic"}, "notes_on_the_results": {"notes": ["At Sn the calculation gives a contact hyperfine field of size 0.0 to 11.8 T.", "By Löwdin's projections, Sn's valence shell holds 1.22 s and 1.97 p electrons, of which the p orbital along the axis of Vzz holds 0.64 electrons, and the two across it 0.66 each on average. These counts move charge from anions to cations, so they compare only between sites with like neighbours, and to about 0.03 electron. In our tests an imbalance of under 0.2 electron followed the gradient poorly. In a few test crystals an s electron was worth about +3.6 mm/s of shift, and a p electron −0.4.", "The remaining notes are on the crystal's structure and ground state.", "The ground state's bands, in r²SCAN, touch or overlap only slightly, and that functional can close a real gap."]}, "run_times": {"this_property": ["r²SCAN single point with electric field gradients, 2 runs (28 atoms, spin-polarised): 41 s (96 k-points) and 63 s (200 k-points) on 16 vCPUs (AMD EPYC).", "r²SCAN single point (28 atoms, 216 k-points, spin-polarised): 1.9 min on 16 vCPUs (AMD EPYC).", "Together these used 58 vCPU-minutes."]}}